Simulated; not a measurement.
{"formula": "SrY2Pt9", "space_group": "R-3m", "property": "plasma frequency and Fermi velocity", "method": {"name": "r²SCAN", "program": "The DFT code and BoltzTraP2 26.3.1", "known_error": "In our tests on 28 metals, its plasma frequencies missed the measured ones by 13% in the median and were mostly too high, most of all in the magnets Fe and FeSn, at 1.7 and 2.6 times the measured."}, "notes": ["BoltzTraP2 interpolated the bands from 663 irreducible k-points. The sums over the Fermi surface are at 300 K, without spin–orbit coupling. The plasma frequency is Drude's, unscreened. All electrons are taken to have one mean free path λ, which isn't calculated. Correlations that make electrons heavier are left out."], "values": {"plasma_frequency_eV": 3.6, "rms_fermi_velocity_1e5_m_per_s": 3.63, "resistivity_times_mean_free_path_1e-16_ohm_m2": 14.8, "lowest_plasma_frequency_eV": 2.79, "highest_plasma_frequency_eV": 3.95, "resistivity_times_mean_free_path_along_best_axis_1e-16_ohm_m2": 12.7, "resistivity_times_mean_free_path_along_worst_axis_1e-16_ohm_m2": 21.8}, "structure": {"cell": {"a": 5.426, "c": 26.317}, "sites": [["Sr", "3a", 0, 0, 0], ["Y", "6c", 0, 0, 0.14], ["Pt", "3b", 0, 0, 0.5], ["Pt", "6c", 0, 0, 0.3324], ["Pt", "18h", 0.1642, 0.8358, 0.2476]], "relaxed_in": "r²SCAN", "starting_structure": "a calculated one from the Alexandria database"}, "ground_state": {"method": "r²SCAN", "program": "dft", "energy_above_hull_meV_per_atom": 33, "magnetic_order": "none"}, "notes_on_the_results": {"notes": ["The plasma frequency is 3.95 eV in the ab plane and 2.79 along c, with a root mean square of 3.60. On their own k-mesh, these sums have 0.70 states per eV and atom at the Fermi level.", "The resistivity times λ is 12.7 × 10⁻¹⁶ Ω m² in the ab plane and 21.8 along c, with a harmonic mean of 14.8."]}, "run_times": {"this_property": ["r²SCAN single point with band energies (12 atoms, 242 k-points, bands at 48 k-points): 36 s on 4 vCPUs (Intel Xeon).", "r²SCAN single point with band energies, 6 runs (12 atoms, 242 k-points): from 8 s (bands at 98 k-points) to 67 s (bands at 663 k-points) on 16 vCPUs, summing to 3.9 min.", "BoltzTraP2, band interpolation and Boltzmann transport, 4 runs (12 atoms): from 2 s (7 bands, 48 irreducible k-points) to 5 s (8 bands, 663 irreducible k-points) on 4 vCPUs (Intel Xeon), summing to 13 s.", "Together these used 65 vCPU-minutes."]}}